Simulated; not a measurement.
{"formula": "CaRhIrP2", "space_group": "C2/m", "property": "orbital make-up of the electronic states", "method": {"name": "r²SCAN, with Löwdin's projections of the states", "program": "our DFT code", "known_error": "In our tests on 61 crystals, our DFT code and VASP agreed within 0.05 eV on a centre and 1 point on a share nine times in ten, but another choice of orbitals often changes a share by 10 to 60% of itself, and typically moves a centre by 0.1 eV, or by 0.3 for an early metal's d and 0.7 for a metal's p."}, "notes": ["Our DFT code projects the states on free atoms' orbitals, made orthogonal by Löwdin's method, and our own script averages over energy, so counts and shares are approximate.", "A shell's centre is the mean energy of the middle 80% of its filled states, over all its element's atoms, and its marks are the means around their 10% and 90% points. Its count includes its share of the bonds, so a formally empty shell has one too.", "Energies are from the Fermi level, and states are counted down to −12 eV, or −17 for P 3p. A shell may have gaps between its marks, so its centre is a mean and needn't be a level. Weight in a distant band can pull a mark far out, and the centre too.", "Densities of states are of both spins, and are converged to about 5%, except beside narrow peaks and in dips. Those at the Fermi level are averaged over about 0.1 eV, so beside a steep edge they take in its tail.", "The rest of the states lies in shells that aren't named, such as most elements' outer s, or in no orbital, as between the atoms. Most metals' empty p shells aren't projected on, so their neighbours' counts and shares take in part of that weight.", "The empty d shell of Ca is projected on for the shares, and not for the counts.", "The d shell of Ca is wide enough to take in part of the neighbours' states, so its weight at the Fermi level can be too high.", "These states are calculated without spin–orbit coupling, which would split Ir 5d."], "values": {"filled_shells": {"Rh 4d": {"electrons_per_atom": 8.3, "centre_eV": -3.55, "lower_mark_eV": -6.1, "upper_mark_eV": -1.3}, "Ir 5d": {"electrons_per_atom": 7.9, "centre_eV": -3.95, "lower_mark_eV": -6.7, "upper_mark_eV": -1.6}, "P 3p": {"electrons_per_atom": 3.7, "centre_eV": -4.75, "lower_mark_eV": -7.2, "upper_mark_eV": -1.2}}, "states_at_the_fermi_level_per_eV_per_atom": 0.39, "mean_states_per_eV_per_atom_in_ranges_from_the_fermi_level": {"−1.5 to 0 eV": 0.43, "−0.3 to 0 eV": 0.36, "0 to 0.3 eV": 0.37, "0 to 1.5 eV": 0.51}, "shares_at_the_fermi_level_percent": {"P 3p": 29, "Rh 4d": 24, "Ir 5d": 19, "Ca 3d": 14, "the rest": 14}, "states_at_the_fermi_level_per_eV_per_atom_of_its_element": {"Ca 3d": 0.28, "Rh 4d": 0.46, "Ir 5d": 0.36, "P 3p": 0.28}}, "structure": {"cell": {"a": 11.622, "b": 3.97, "c": 8.927, "beta": 120.74}, "sites": [["Ca", "4i", 0.1921, 0, 0.1519], ["Rh", "4i", 0.0448, 0, 0.7274], ["Ir", "4i", 0.3487, 0, 0.5822], ["P", "4i", 0.1409, 0, 0.5557], ["P", "4i", 0.4506, 0, 0.143]], "relaxed_in": "r²SCAN", "starting_structure": "a calculated one from the Alexandria database"}, "ground_state": {"method": "r²SCAN", "program": "our DFT code", "energy_above_hull_meV_per_atom": 87, "magnetic_order": "none"}, "notes_on_the_results": {"notes": ["Within 1.5 eV of the Fermi level the density of states, per eV and atom and averaged over about 0.1 eV, is highest (0.81) at +1.40 eV. Within 1.5 eV of the Fermi level it is lowest (0.31) at +0.35 eV."]}, "run_times": {"this_property": ["Our DFT code, r²SCAN single point with density of states, 2 runs (10 atoms, 10×10×10 k-mesh, 18×18×18 k-mesh for the density of states): 2.5 min each on 16 vCPUs (Intel Xeon).", "Of these, the runs added for the analysis of the shells (methods run: r²SCAN) used 39 vCPU-minutes.", "Of these, the runs added for the analysis of the Fermi level (methods run: r²SCAN) used 41 vCPU-minutes.", "A calculation may also rest on runs that weren't added for it."]}}